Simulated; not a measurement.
{"formula": "Fe4AgAl5", "space_group": "P4/mmm", "property": "magnetic ground state among collinear orders", "method": {"name": "r²SCAN", "program": "dft", "known_error": "On metals of V to Ni other than oxides and halides in our tests, it told rightly whether a magnet has a net moment or is an antiferromagnet in 82 of 96, made strong magnets' net moments 14% too large on average, and gave moments to 13 of 22 that have no magnetic order. Its competing phases and elements may have used any of our builds. Put on one zero, their energies agreed within 0.13 meV per atom in nine of ten, but about one magnetic run in fifty ended in another state."}, "notes": ["The moments are spins alone, and a site's is that within a sphere whose radius is about 0.4 of its atom's shortest bond.", "A label such as Fe1 counts that element's sites, in the structure's order.", "r²SCAN puts the magnetic metals Cr, Fe and Co too low in energy beside many of their compounds, so one that has been made can seem unstable, most of all where that element is among its competing phases.", "Plain r²SCAN's moments in the antiferromagnetic metals that we tested were about right where the measured ones are large, but 1 to 2 μB too high where those are about 2 μB or less. Plain r²SCAN also gives moments, small or large, to many metals that have no magnetic order."], "caution": "Some of these results are doubtful; see the notes after them.", "values": {"magnetic_order": "antiferromagnetic", "kind_of_order_is_decided_in_this_method": true, "net_moment_μB_per_formula_unit": 0.0, "site_moments_μB": {"Fe1": [1.69, -1.69], "Fe2": [2.12, -2.12]}, "list_of_orders": [{"order": "the ground state's order (spins opposed in none of the Fe2–Fe2 pairs at 2.63 Å, none of the Fe1–Fe2 pairs at 2.87 Å, all of the Fe1–Fe1 pairs at 2.98 Å and none at 6.27 Å)", "energy_meV_per_magnetic_atom": -137}, {"order": "spins opposed in none of the Fe2–Fe2 pairs at 2.63 Å, none of the Fe1–Fe2 pairs at 2.87 Å, all of the Fe1–Fe1 pairs at 2.98 Å and all at 6.27 Å", "energy_meV_per_magnetic_atom": -115}, {"order": "spins opposed in none of the Fe2–Fe2 pairs at 2.63 Å, all of the Fe1–Fe2 pairs at 2.87 Å, none of the Fe1–Fe1 pairs at 2.98 Å and none at 6.27 Å", "energy_meV_per_magnetic_atom": -24}, {"order": "parallel spins", "energy_meV_per_magnetic_atom": 0}, {"order": "spins opposed in all of the Fe2–Fe2 pairs at 2.63 Å, all of the Fe1–Fe2 pairs at 2.87 Å, none of the Fe1–Fe1 pairs at 2.98 Å and all at 6.27 Å", "energy_meV_per_magnetic_atom": 5.9}]}, "structure": {"cell": {"a": 2.981, "c": 14.634}, "sites": [["Fe", "2g", 0, 0, 0.2142], ["Fe", "2g", 0, 0, 0.4102], ["Ag", "1a", 0, 0, 0], ["Al", "1d", 0.5, 0.5, 0.5], ["Al", "2h", 0.5, 0.5, 0.1246], ["Al", "2h", 0.5, 0.5, 0.3095]], "relaxed_in": "r²SCAN", "starting_structure": "a calculated one from the Alexandria database"}, "ground_state": {"method": "r²SCAN", "program": "dft", "energy_above_hull_meV_per_atom": 58}, "notes_on_the_results": {"notes": ["By their coarse meshes of k-points, the list's energies can be several meV off.", "Spins are parallel out to 2.87 Å, and opposed in all of the Fe1–Fe1 pairs at 2.98 Å and in all of the Fe2–Fe2 pairs at 2.98 Å. The spins form alternating (110) layers, 2.1 Å apart.", "This is the lowest state found from 39 collinear starts. The list's distances and energies, per Fe, are from rougher runs with fewer k-points, on one structure close to the final one. With the two compared states relaxed and with the full k-points, this state lies 90 meV per Fe below parallel spins. The list leaves out further states, from +9.5 up."]}}